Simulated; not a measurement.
{"material": "amorphous Zr₅₃Ba₄₇ oxynitride with 30% N", "nominal_atomic_percent": {"Ba": 20.17, "N": 17.13, "O": 39.96, "Zr": 22.74}, "how_its_cells_were_made": "The learned potential PET-MAD-S 1.6 cooled 6 melts of about 102 atoms (starting temperature 4100 to 4400 K) at 90 to 98 K/ps, with its pressure corrected to DFT's, to 45% of their starting temperature, and then to 300 K in a few ps. VASP, in r²SCAN+rVV10 without spin, then relaxed each glass's atoms and volume at 0 K. Springs kept the hot anions from pairing. So fast a quench leaves more disorder than a real glass has, and the composition may really crystallise or unmix.", "cell": "Number 4 of 6. One cell's values scatter about the glass's.", "atoms_in_the_cell": {"Ba": 20, "N": 16, "O": 40, "Zr": 22}, "structure": {"method": "A learned potential's quench, last relaxed in r²SCAN+rVV10 by our DFT code.", "cubic_cell_side_angstrom": 12.158, "positions_angstrom": {"Ba": [[2.95, 10.99, 1.29], [5.21, 5.99, 8.84], [4.26, 8.03, 5.06], [11.5, 11.11, 10.5], [0.51, 9.36, 5.09], [0.35, 5.53, 6.61], [8.62, 11.9, 8.19], [1.82, 7.76, 9.38], [11.41, 12.08, 2.7], [5.67, 0.43, 6.17], [3.5, 3.45, 6.59], [9.52, 9.34, 1.29], [6.75, 7.23, 1.99], [3.03, 0.63, 9.24], [0.47, 2.95, 0.66], [9.89, 4.31, 2.55], [11.34, 2.54, 9.58], [6.61, 11.92, 2.5], [8.94, 2.21, 5.15], [6.16, 10.15, 11.34]], "N": [[6.83, 4.93, 0.49], [2.9, 3.69, 4.12], [0.52, 12.0, 5.08], [4.35, 6.1, 2.0], [11.5, 8.05, 11.22], [9.61, 9.0, 5.64], [9.25, 7.2, 7.75], [6.59, 8.32, 9.27], [4.37, 3.37, 10.71], [10.66, 6.19, 4.52], [6.2, 9.76, 6.06], [3.66, 6.06, 11.28], [7.41, 2.33, 11.66], [1.77, 1.34, 2.9], [5.21, 2.49, 1.32], [1.66, 7.03, 1.58]], "O": [[7.31, 6.85, 4.59], [4.45, 0.06, 11.66], [0.53, 5.13, 10.97], [2.5, 5.08, 8.52], [2.85, 3.89, 1.31], [1.62, 6.68, 4.35], [8.37, 4.93, 6.28], [6.22, 2.98, 5.94], [0.37, 10.61, 0.77], [7.41, 4.49, 9.22], [4.42, 0.76, 3.75], [10.89, 6.32, 1.33], [10.81, 4.52, 8.22], [4.99, 5.64, 6.1], [1.62, 2.57, 10.47], [11.75, 8.68, 2.66], [7.27, 4.14, 3.45], [0.5, 4.55, 2.93], [3.18, 0.67, 6.5], [3.85, 8.45, 7.74], [9.92, 3.99, 11.91], [0.11, 8.1, 7.43], [2.27, 8.94, 11.72], [4.78, 9.02, 1.09], [10.25, 1.45, 7.14], [0.75, 2.74, 6.15], [10.99, 1.01, 0.39], [0.66, 0.43, 8.72], [2.82, 10.31, 4.19], [9.54, 0.66, 10.22], [5.53, 11.36, 8.7], [11.06, 2.34, 3.62], [7.96, 11.94, 4.9], [9.23, 6.04, 10.33], [8.22, 11.45, 0.45], [8.04, 8.31, 11.83], [11.06, 10.93, 7.4], [9.47, 9.66, 9.28], [8.44, 1.74, 2.06], [7.62, 9.62, 3.01]], "Zr": [[9.03, 1.03, 12.15], [10.48, 8.96, 7.54], [3.56, 2.35, 2.77], [12.0, 0.55, 6.89], [8.47, 8.01, 9.89], [11.01, 6.08, 11.49], [4.61, 4.69, 0.39], [6.58, 4.81, 5.28], [5.53, 9.49, 7.96], [9.08, 6.94, 5.53], [2.44, 4.38, 10.35], [7.05, 3.17, 1.67], [0.78, 2.8, 4.16], [7.89, 9.94, 4.95], [12.05, 6.71, 3.1], [8.03, 4.29, 11.14], [5.37, 1.84, 11.52], [3.44, 7.52, 0.62], [0.53, 8.6, 0.64], [2.57, 5.41, 2.85], [9.05, 5.25, 8.22], [2.52, 0.02, 4.7]]}}, "density": {"method": "The volume that VASP's r²SCAN+rVV10 gave after the learned potential's quench.", "known_error": "It was 4% from the measured density (root mean square) in 45 oxide glasses and dense films.", "g_per_cm3": 5.19}, "thermal_conductivity": {"method": "Calculated by the harmonic theory of Allen and Feldman, in r²SCAN+rVV10 without spin, by our plane-wave PAW DFT code. That relaxed the cell's atoms again at its volume, to 0.003 eV/Å, and found its force constants by perturbation theory, at 500 eV and Γ. They were interpolated to 4×4×4 wavevectors, with the long-ranged forces of the Born charges. A mode's diffusivity sums its couplings to the others by the heat flux, and we gave that sum's delta function a Gaussian's standard deviation of 0.84 meV, which is four spacings of the lower half of the modes. The modes have Bose–Einstein statistics, and the structure is frozen at every temperature. Anharmonicity, the long free paths of sound waves, any electrons' heat and a film's interfaces are left out.", "known_error": "It usually reads low, and it failed its check on films. For about 55 bulk oxide glasses at room temperature, it gave a median 0.8 of the measured value, and 0.65 to 1.1 for eight in ten. About a quarter of those were measured as diffusivities, which we multiplied by our own heat capacities. For 19 oxide and nitride films the median was 0.8 too, but that range was 0.5 to 1.6, and it predicted the changes between one laboratory's films no better than assuming none. In–Zn and In–Ga–Zn oxides read 0.45 to 0.75, and no oxide of Hf or Zr could be checked. Other temperatures are nearly unchecked, and the cold values can be much lower still, as Si₃N₄'s was at 100 K.", "at_300_k_w_per_m_k": 0.553, "along_x_y_and_z_at_300_k_w_per_m_k": [0.569, 0.56, 0.53], "by_temperature_w_per_m_k": {"100 K": 0.331, "150 K": 0.422, "200 K": 0.483, "250 K": 0.525, "300 K": 0.553, "400 K": 0.588, "500 K": 0.607, "600 K": 0.618}}, "dielectric_response": {"method": "Perturbation theory in r²SCAN+rVV10 by our DFT code, on a shifted 2×2×2 mesh, with the ions' part from the harmonic modes at Γ. One soft mode can dominate that part in a cell.", "known_error": "These weren't themselves checked against measurements. In 356 oxide cells both constants were a median 2% above those of a method in VASP, whose static constant erred by about 25% against measured oxides. That one was 1.6 to 1.8 times too high for five of nine films with much La or Zr, and only 0.4 to 0.6 of the four highest measured constants, those of Nb₂O₅, SrTa₂O₆, LaLuO₃ and a bismuth borate.", "electronic_dielectric_constant": 4.34, "static_dielectric_constant": 16.8, "mean_born_charges_e": {"Ba": 2.77, "N": -2.92, "O": -2.49, "Zr": 4.12}}, "run_times": ["r²SCAN+rVV10 relaxation, perturbation theory with a field and Allen–Feldman sums in our DFT code (98 atoms): 712 s on 16 vCPUs (AMD EPYC)."]}